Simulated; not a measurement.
{"formula": "Zr2Ni", "space_group": "I4/mcm", "property": "relaxed structure and ground state", "method": {"name": "r²SCAN+D4", "program": "dft", "in_general": "The crystal is relaxed with density functional theory in a plane-wave PAW code, using r²SCAN+D4, with spin. That is r²SCAN, a meta-GGA functional, with the D4 correction for dispersion forces. DFT starts from a learned potential's guess (PET-MAD or PET-OMat) where that lies near the starting structure, and from the starting structure too where the guess goes far. A few collinear magnetic orders are tried wherever a moment survives, and the relaxation keeps the starting symmetry unless such an order lowers it. All this is at 0 K, for perfectly ordered crystals, without zero-point energy, spin–orbit coupling or a Hubbard U. D4 adds an attraction between pairs of atoms, whose strength goes by their elements, their numbers of neighbours and their estimated charges, and a term for triples. For many elements the pairs' strength can change abruptly with the number of neighbours, which put steps of up to 40 meV per atom in the energies of their measured crystals as we scaled the cells. Such steps turned up with Be, Na, Mg, K, Ca, Cr, Mn, Fe, Co, Ni, Rb, Sr, Tc, Ru, Pd, In, Sn, Cs, Ba, Eu, Re, Os, Tl and Pb, though seldom with some of them. Smaller ones, of up to about 7 meV per atom, also turned up with some of the other elements, most often Mo and W."}, "notes": ["The dispersion term of r²SCAN+D4 can change abruptly with an atom's number of neighbours. As we scaled measured crystals' cells, this put steps of up to 12 meV per atom in the energies of some with Ni. We didn't check this crystal or its elements' references for such a step. One could make its cell and energy wrong."], "values": {"volume_Å3_per_atom": 18.21, "density_g_per_cm3": 7.33, "formation_energy_eV_per_atom": -0.293, "band_gap_eV": 0.0, "magnetic_order": "none"}, "structure": {"cell": {"a": 6.463, "c": 5.23}, "sites": [["Zr", "8h", 0.1642, 0.6642, 0], ["Ni", "4a", 0, 0, 0.25]], "relaxed_in": "r²SCAN+D4", "starting_structure": "a measured one from the Crystallography Open Database", "before_relaxation": {"space_group": "I4/mcm", "cell": {"a": 6.487, "c": 5.266}, "sites": [["Zr", "8h", 0.1641, 0.6641, 0], ["Ni", "4a", 0, 0, 0.25]]}}, "measured": ["Measured at an unlisted temperature: a = 6.487 Å and c = 5.266 Å (Zeitschrift für Physikalische Chemie (Frankfurt Am Main) 163, 219, 1989; COD 1539772). The relaxed volume is 1.4% smaller. In the measured cell, the relaxed fractional coordinates put every atom within 0.01 Å of its measured place."], "notes_on_the_results": {"notes": ["Relaxed Zr₂Ni: space group I4/mcm, 6 atoms in the primitive cell, 18.21 Å³ per atom, 7.33 g/cm³", "Neighbours: Zr has 4 Ni at 2.75 Å and 11 Zr at 3.00 to 3.42 Å. Ni has 2 Ni at 2.62 Å and 8 Zr at 2.75 Å.", "Formation energy: −0.293 eV per atom, from ω-Zr (space group P6/mmm; r²SCAN+D4 puts this form 13 meV per atom lower than hcp Zr) and ferromagnetic fcc Ni (space group Fm-3m).", "Magnetism: no moments. No lower state came from starting with parallel or opposed spins.", "Band gap (r²SCAN+D4): none, so it is a metal. The density of states at the Fermi level, averaged over about 0.1 eV, is 0.94 per eV per atom."]}, "run_times": {"this_calculation": ["r²SCAN+D4 single point, 17 runs: from 8 s (6 atoms, 320 k-points, light settings) to 3.4 min (12 atoms, 160 k-points, spin-polarised, light settings) on 4 vCPUs, summing to 23 min.", "r²SCAN+D4 relaxation (6 atoms, 7×7×7 k-mesh, 6 steps): 48 s on 4 vCPUs (Intel Xeon).", "r²SCAN+D4 single point with band energies (6 atoms, 8×8×8 k-mesh, bands at 216 k-points): 27 s on 4 vCPUs (AMD EPYC).", "Together these used 95 vCPU-minutes."]}}